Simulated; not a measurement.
{"formula": "In2SiF6", "space_group": "P-3m1", "property": "electric field gradients and quadrupole couplings", "method": {"name": "r²SCAN", "program": "dft", "known_error": "In our tests on 74 crystals, 83 quadrupole couplings of various elements lay typically 10% from the measured ones, and within 25% four times in five, though small ones can be far off."}, "notes": ["The gradients are for atoms at rest. Vzz is the tensor's principal value of largest size. A coupling is the size of eQVzz/h, for the isotope's tabulated quadrupole moment Q (Stone, IAEA, INDC(NDS)-0833, 2021).", "Spin–orbit coupling is left out, which can move the gradients at and beside In. In our tests it moved some heavy elements' by next to nothing, and Bi's in Bi₂Se₃ by over half.", "The remaining notes are on the crystal's structure and ground state.", "The gap of a halide in r²SCAN is typically 25 to 35% too narrow, by our tests."], "caution": "The crystal's structure or ground state is in some doubt; see the notes after the results.", "values": {"sites": {"In": {"Vzz_1e21_V_per_m2": 1.85, "asymmetry": 0.0, "Vzz_axis": "along c", "isotope": "115In", "quadrupole_coupling_size_MHz": 34.5, "highest_NQR_line_MHz": 5.75}, "Si": {"Vzz_1e21_V_per_m2": 0.196, "asymmetry": 0.0}, "F": {"Vzz_1e21_V_per_m2": 11.0, "asymmetry": 0.17}}}, "structure": {"cell": {"a": 5.684, "c": 4.976}, "sites": [["In", "2d", "1/3", "2/3", 0.2963], ["Si", "1a", 0, 0, 0], ["F", "6i", 0.1419, 0.8581, 0.8057]], "relaxed_in": "r²SCAN", "starting_structure": "a calculated one from the Alexandria database"}, "ground_state": {"method": "r²SCAN", "program": "dft", "energy_above_hull_meV_per_atom": 19, "magnetic_order": "none"}, "notes_on_the_results": {"notes": ["By Löwdin's projections, In's p orbital along the axis of Vzz holds 0.15 electrons, and the two across it 0.18 each on average. These counts move charge from anions to cations, so they compare only between sites with like neighbours, and to about 0.03 electron. In our tests an imbalance of under 0.2 electron followed the gradient poorly.", "The remaining notes are on the crystal's structure and ground state.", "The crystal lies 19 meV per atom above another structure of this formula, one built by analogy with a form of In₂TiF₆, in space group Fmmm."]}, "run_times": {"this_property": ["r²SCAN single point with electric field gradients (9 atoms, 384 k-points): 6 s on 4 vCPUs (AMD EPYC).", "r²SCAN single point (9 atoms, 384 k-points): 8 s on 4 vCPUs (AMD EPYC).", "Together these used 56 vCPU-seconds."]}}